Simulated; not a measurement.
{"formula": "TlFe2Cl8", "space_group": "C2/m", "property": "phonon spectrum", "method": {"name": "harmonic phonons by finite displacements in r²SCAN+U+rVV10", "program": "Our DFT code for the forces and phonopy 4.13 for the interpolation, with our own scripts for the force constants and sums", "known_error": "In our tests of r²SCAN, 11 of 136 crystals with a measured structure had an imaginary mode, and in 7 crystals whose lowest mode was at 20i to 73i cm⁻¹, VASP's lay within 9 cm⁻¹ of it."}, "notes": ["The force constants are from frozen waves at 6 distinct wavevectors, on a superlattice that is at least 13 Å across.", "The LO–TO splitting is from Born charges and ε∞ found by perturbation theory in our DFT code with PBEsol+U, on the crystal as relaxed in PBEsol+U, with a U of 3.5 eV on Fe, so the longitudinal modes and the highest frequency are less sure than the rest.", "The optical frequencies at Γ are without the shift of the longitudinal modes.", "The zone's boundary is listed only where a wave doubles the cell.", "The dispersion's lines are in the reciprocal axes of the conventional cell, and run from Γ up to the wave that doubles the primitive cell. A point with * is interpolated, which is least sure for the lowest branches, and can make a real mode imaginary. At ζ = 0 the longitudinal modes have their shift for that direction.", "A negative frequency is an imaginary one.", "Wavevectors q are in the reciprocal axes of the conventional cell.", "The vibrations are calculated without spin–orbit coupling, which can shift them with such heavy atoms.", "The remaining notes are on the crystal's structure and ground state.", "In our tests on five chlorides and bromides, the gap in r²SCAN with a U was up to 1.5 eV too narrow.", "r²SCAN+U+rVV10 can choose the wrong magnetic order, or give one to a crystal that really has none."], "caution": "Some of these results are doubtful; see the notes after them.", "values": {"has_imaginary_modes": true, "most_imaginary_frequency_cm-1": -11, "most_imaginary_at": "q = (1, 0, 0)", "highest_frequency_cm-1": 436, "optical_frequencies_at_gamma_cm-1": [20, 27, 34, 62, 62, 63, 76, 79, 80, 88, 97, 106, 108, 108, 116, 129, 142, 148, 154, 171, 181, 181, 316, 317, 344, 344, 349, 350, 409, 414], "highest_longitudinal_frequency_at_gamma_cm-1": 432, "frequencies_at_zone_boundary_cm-1": {"q = (1, 0, 0)": [-11, 29, 31, 43, 43, 49, 52, 67, 67, 70, 82, 90, 90, 91, 105, 108, 110, 121, 121, 145, 152, 157, 164, 168, 192, 313, 316, 341, 346, 346, 347, 409, 436], "q = (0, 0, 1/2)": [5, 22, 39, 41, 42, 45, 50, 51, 58, 75, 76, 80, 81, 88, 106, 109, 116, 117, 127, 145, 155, 157, 162, 170, 195, 318, 320, 343, 345, 350, 381, 410, 413], "q = (1/2, 1/2, 1/2)": [10, 24, 36, 39, 47, 52, 55, 55, 60, 81, 84, 86, 92, 97, 100, 101, 104, 115, 126, 143, 147, 160, 167, 176, 188, 317, 318, 342, 346, 354, 364, 413, 416], "q = (1/2, 1/2, 0)": [12, 20, 35, 42, 44, 48, 55, 57, 66, 68, 78, 84, 95, 99, 103, 106, 109, 117, 125, 141, 146, 160, 170, 176, 186, 315, 316, 344, 347, 348, 349, 417, 418], "q = (1, 0, 1/2)": [13, 32, 40, 48, 52, 52, 55, 56, 61, 72, 83, 84, 85, 99, 102, 106, 113, 114, 122, 145, 146, 154, 171, 181, 184, 317, 317, 343, 345, 354, 355, 415, 424]}, "dispersion_cm-1": {"(ζ, 0, 0)": {"ζ = 0": [0, 0, 0, 20, 27, 34, 62, 63, 63, 75, 79, 80, 88, 97, 108, 108, 111, 116, 129, 142, 148, 154, 172, 181, 181, 316, 317, 344, 344, 349, 350, 409, 432], "ζ = 1/2*": [-5, 18, 23, 33, 37, 41, 58, 63, 67, 74, 79, 84, 90, 95, 106, 108, 110, 117, 127, 147, 147, 153, 168, 174, 189, 314, 317, 342, 346, 348, 348, 409, 434], "ζ = 1": [-11, 29, 31, 43, 43, 49, 52, 67, 67, 70, 82, 90, 90, 91, 105, 108, 110, 121, 121, 145, 152, 157, 164, 168, 192, 313, 316, 341, 346, 346, 347, 409, 436]}, "(0, ζ, 0)": {"ζ = 0": [0, 0, 0, 25, 27, 34, 62, 62, 63, 75, 79, 80, 88, 98, 106, 108, 108, 116, 129, 142, 151, 154, 171, 181, 181, 316, 317, 344, 349, 350, 353, 409, 414], "ζ = 1/2*": [15, 21, 34, 40, 47, 52, 52, 56, 65, 67, 77, 86, 92, 101, 103, 107, 108, 118, 125, 142, 145, 160, 169, 176, 185, 314, 316, 344, 348, 348, 350, 411, 420], "ζ = 1": [-11, 29, 31, 43, 43, 49, 52, 67, 67, 70, 82, 90, 90, 91, 105, 108, 110, 121, 121, 145, 152, 157, 164, 168, 192, 313, 316, 341, 346, 346, 347, 409, 436]}, "(0, 0, ζ)": {"ζ = 0": [0, 0, 0, 20, 27, 34, 62, 63, 65, 75, 80, 88, 89, 97, 106, 108, 108, 117, 129, 142, 148, 154, 173, 181, 182, 316, 319, 344, 344, 350, 381, 409, 415], "ζ = 1/4*": [8, 18, 26, 32, 36, 39, 53, 59, 62, 75, 77, 84, 91, 92, 104, 106, 114, 116, 128, 146, 149, 156, 167, 175, 191, 316, 320, 344, 345, 350, 381, 409, 414], "ζ = 1/2": [5, 22, 39, 41, 42, 45, 50, 51, 58, 75, 76, 80, 81, 88, 106, 109, 116, 117, 127, 145, 155, 157, 162, 170, 195, 318, 320, 343, 345, 350, 381, 410, 413]}}, "density_of_states": {"bin_width_cm-1": 25, "percent_of_modes": [5, 12, 12, 13, 14, 6, 8, 5, 0, 0, 0, 0, 6, 8, 4, 0, 5, 1], "percent_imaginary": 0.3}, "mean_frequency_cm-1": null, "zero_point_energy_meV_per_atom": null, "vibrational_entropy_J_per_K_mol_atoms": null, "isochoric_heat_capacity_J_per_K_mol_atoms": null}, "structure": {"cell": {"a": 12.76, "b": 7.397, "c": 6.576, "beta": 101.14}, "sites": [["Tl", "2a", 0, 0, 0], ["Fe", "4i", 0.1985, 0, 0.6612], ["Cl", "4i", 0.1781, 0, 0.3167], ["Cl", "4i", 0.369, 0, 0.7732], ["Cl", "8j", 0.1108, 0.2295, 0.7713]], "relaxed_in": "r²SCAN+U+rVV10 (U = 2.5 eV on Fe)", "starting_structure": "a calculated one from the Alexandria database"}, "ground_state": {"method": "r²SCAN+U+rVV10", "program": "our DFT code", "energy_above_hull_meV_per_atom": 87, "magnetic_order": "antiferromagnetic"}, "notes_on_the_results": {"notes": ["There are imaginary modes at 1 of the 6 wavevectors that were calculated. The lowest calculated mode is 11i cm⁻¹ at the zone-boundary point q = (1, 0, 0). It has 67% of its kinetic energy on Tl and 32% on Cl, and moves the atoms mostly along b. Tl moves furthest. So the crystal would probably distort at 0 K, unless zero-point motion prevents it. Heat can make such a structure stable, which harmonic phonons can't show.", "The sums over the modes don't count as values, since they need every mode to be real. With every imaginary mode, which is 0.3% of all, taken as a real one of the same size, the sums over the zone give a mean frequency of 158 cm⁻¹, a zero-point energy of 29.3 meV per atom, and at 298 K an entropy of 41.3 and a heat capacity of 23.2 J/(K·mol of atoms). The lowest gap in the spectrum runs from 129 to 141 cm⁻¹.", "The forces are those of its calculated antiferromagnetic order at 0 K."]}, "run_times": {"this_property": ["Our DFT code, r²SCAN+U+rVV10 single point, 92 runs (spin-polarised): from 16 s (22 atoms, 120 k-points) to 4.1 min (44 atoms, 60 k-points) on 16 vCPUs, summing to 2.7 h.", "Our DFT code, PBEsol+U single point (22 atoms, 16 k-points, spin-polarised): 24 s on 4 vCPUs (Intel Xeon).", "Our DFT code, PBEsol+U single point (22 atoms, 96 k-points, spin-polarised): 27 s on 16 vCPUs (Intel Xeon).", "Our DFT code, PBEsol+U relaxation, 3 runs (22 atoms, spin-polarised): from 18 s (36 k-points, 9 steps) to 25 s (75 k-points, 2 steps) on 16 vCPUs, summing to 62 s.", "Our DFT code, PBEsol+U single point with band energies, 2 runs (22 atoms, 75 k-points, spin-polarised): 24 s (bands at 93 k-points) and 31 s (bands at 36 k-points) on 16 vCPUs.", "Our DFT code, PBEsol+U DFPT permittivity and Born charges with their ground state (22 atoms, 75 k-points, further k-points of its own for the field's response, spin-polarised): 3.5 min on 16 vCPUs (Intel Xeon).", "phonopy, phonon spectrum and thermal properties from given force constants (11 atoms): 2 s on 4 vCPUs (AMD EPYC).", "phonopy, phonon density of states from given force constants (11 atoms): 1 s on 4 vCPUs (AMD EPYC).", "phonopy, phonon dispersion from given force constants (11 atoms): 1 s on 4 vCPUs (AMD EPYC).", "Together these used 45 vCPU-hours."]}}